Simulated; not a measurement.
{"material": "amorphous As₁₆Te₈₄", "family": "selector and phase-change alloys", "design": {"base": "Te", "second": "As", "second_percent": 16, "third": null, "third_percent": 0, "fourth": null, "fourth_percent": 0}, "nominal_atomic_percent": {"As": 16.0, "Te": 84.0}, "method": "One cell of this glass. A learned potential (a NEP) made a melt of about 100 atoms at 1400 K. The DFT code then cooled it on r²SCAN+rVV10's own forces, from 1200 to 300 K at 14 K/ps under 0.3 GPa, at Γ, with large-core PAW datasets, a cutoff of 300 eV, a smearing of 0.15 eV, steps of 12 fs and a loose convergence of the electrons. It then relaxed the atoms and the volume at 0 K, with its usual datasets. One cell's values scatter about the glass's. The load was chosen to bring six trial glasses near their measured densities when a learned potential cooled them. So fast a quench leaves more disorder than a real glass has, and the composition may really crystallise or unmix. The DFT code calculated the cells in r²SCAN+rVV10 at Γ, without spin. A cell counts as relaxed if no force is over 0.15 eV/Å. A learned potential proposes how the ions follow a strain or a field, and directions in which it slides are pinned. That can leave one cell's modulus a fifth too high. The moduli are Voigt's averages, an upper bound. Neighbours are counted within 0.4 Å of the sum of their covalent radii but not across four-membered rings, and their means are over the atoms. The mean bond length averages each kind of bond's median. The formation energy is from the elements' crystals, in the same build and at the same cutoff but on their own k-meshes, with no correction. The electrons' responses are plain r²SCAN's. ε∞ and the Born charges are by perturbation theory, on a shifted 2×2×2 mesh. The spectrum is the DFT code's, of independent electrons on a 2×2×2 mesh, with the empty bands raised by HSE06's shift. Tauc's line is fitted where α is 100,000 to 400,000 per cm. The index is at 1550 nm, from that spectrum alone. The index leaves out the defects' absorption, below the Tauc gap or under 0.25 eV in r²SCAN. From that cut up to the foot of the range of Tauc's fit, or to 0.2 eV above the cut if that is higher, ε₂ is capped by a curve of Tauc's form, (1 − cut/E)², which is scaled to meet the spectrum there, so that ε₂ falls to zero with no step. That shape is a choice. The cut, and the share of ε₂ that the cap keeps, are the whole glass's. A nearly gapless cell's index can be a fifth from the others'. In plain r²SCAN this cell's gap is 0.58 eV at Γ, but 0.52 eV on the spectrum's mesh, so a gap at Γ overstates its band gap.", "check_against_measurements": "None of these values has been checked against measurements.", "atoms_in_the_cell": {"As": 16, "Te": 84}, "density_g_per_cm3": 5.592, "youngs_modulus_gpa": null, "mean_coordination": 2.32, "mean_bond_length_angstrom": 2.747, "formation_energy_ev_per_atom": 0.114, "static_dielectric_constant": 31.837, "refractive_index": 4.479, "tauc_gap_ev": 0.722, "bulk_modulus_gpa": null, "shear_modulus_gpa": null, "electronic_dielectric_constant": 17.285, "hse06_gap_between_levels_at_gamma_ev": 0.876, "failures": [], "structure_relaxed_by_dft": {"cubic_cell_side_angstrom": 15.239, "positions_angstrom": {"As": [[9.129, 6.324, 10.45], [9.341, 3.583, 8.959], [4.743, 1.903, 7.888], [4.985, 8.438, 1.994], [10.65, 14.033, 14.532], [8.245, 4.503, 2.623], [12.439, 4.224, 10.745], [11.345, 2.292, 9.572], [3.194, 0.934, 14.489], [4.992, 2.668, 14.736], [9.129, 0.568, 4.001], [14.45, 11.747, 6.764], [9.635, 7.62, 3.392], [11.257, 4.068, 12.955], [1.388, 8.454, 12.162], [5.222, 12.173, 2.222]], "Te": [[12.399, 2.437, 2.226], [12.456, 13.617, 9.188], [15.207, 14.442, 0.625], [10.662, 6.574, 5.573], [3.642, 10.32, 3.314], [8.163, 10.426, 4.272], [12.642, 2.991, 7.339], [0.836, 9.703, 9.906], [4.124, 4.117, 1.517], [5.676, 4.138, 8.936], [5.022, 6.172, 5.052], [0.591, 5.146, 4.85], [15.045, 6.297, 11.94], [3.413, 8.304, 15.078], [1.473, 12.159, 1.528], [11.603, 6.453, 9.612], [2.366, 14.048, 4.687], [10.091, 12.503, 12.456], [5.873, 14.158, 7.939], [2.887, 12.368, 6.906], [1.259, 10.221, 6.227], [9.149, 14.165, 10.447], [6.313, 13.724, 10.679], [6.693, 12.66, 13.726], [1.636, 5.539, 8.875], [11.726, 8.752, 12.624], [15.179, 14.022, 9.462], [6.682, 1.104, 0.832], [8.317, 2.47, 6.796], [3.954, 12.068, 13.863], [9.899, 1.834, 12.495], [0.278, 5.49, 0.93], [2.559, 5.179, 14.365], [7.976, 7.863, 8.63], [11.213, 9.765, 0.06], [13.662, 6.644, 14.277], [15.034, 2.789, 8.771], [1.704, 2.661, 13.154], [6.801, 10.254, 1.278], [6.624, 13.051, 4.265], [14.061, 12.758, 4.387], [0.194, 14.484, 12.219], [8.151, 5.839, 6.456], [7.652, 2.753, 10.807], [1.767, 1.095, 1.473], [3.96, 7.338, 8.981], [15.189, 10.351, 13.209], [7.782, 10.161, 10.551], [11.054, 9.819, 3.383], [3.091, 3.017, 6.074], [7.61, 4.78, 13.8], [15.156, 10.032, 0.747], [10.547, 2.836, 4.285], [3.136, 12.875, 11.358], [12.465, 12.233, 15.233], [9.239, 15.054, 6.51], [13.002, 15.128, 5.507], [1.146, 1.211, 6.716], [13.645, 8.435, 3.734], [2.991, 1.415, 9.814], [13.342, 2.754, 13.866], [5.928, 6.334, 12.024], [14.445, 1.826, 4.133], [4.805, 0.056, 4.389], [12.623, 9.889, 7.102], [0.016, 6.772, 6.998], [3.795, 3.709, 11.191], [6.676, 11.395, 7.842], [8.831, 13.363, 1.143], [6.112, 3.245, 3.529], [10.768, 14.023, 3.048], [5.297, 8.804, 13.08], [7.385, 6.411, 0.814], [9.195, 11.237, 6.777], [4.376, 8.461, 6.522], [2.676, 6.429, 3.517], [6.541, 0.147, 13.295], [10.745, 6.312, 1.287], [12.874, 0.352, 12.493], [9.004, 2.787, 0.691], [3.494, 10.384, 9.899], [12.149, 10.919, 9.682], [13.105, 5.819, 2.818], [9.001, 8.242, 12.394]]}}, "notes_on_the_results": {"why_null": "Values of youngs_modulus_gpa, bulk_modulus_gpa and shear_modulus_gpa that aren't known to be sound are left out."}, "run_times": ["melt and quench on a learned NEP in LAMMPS, and an anneal on PET-MAD-S 1.6, of which only 4 hot melts are used here, 6 runs (100 atoms): 1,145 to 1,517 s each on 4 vCPUs (AMD EPYC).", "r²SCAN+rVV10 dynamics in the DFT code, for one of a quench's four stages, 16 runs (100 atoms): 2,028 to 6,183 s each on 16 vCPUs (AMD EPYC, Intel Xeon).", "r²SCAN+rVV10 relaxation, 4 runs (100 atoms): 224 to 693 s each on 8 vCPUs (AMD EPYC, Intel Xeon).", "r²SCAN+rVV10 elastic constants in the DFT code, with the ions' moves proposed by the learned potential PET-MAD-S 1.6, 4 runs (100 atoms): 237 to 814 s each on 16 vCPUs (AMD EPYC, Intel Xeon).", "r²SCAN optical spectrum and HSE06 levels in the DFT code, 4 runs (100 atoms): 162 to 565 s each on 16 vCPUs (AMD EPYC, Intel Xeon).", "r²SCAN response to a field in the DFT code, 2 runs (100 atoms): 664 to 1,446 s each on 16 vCPUs (AMD EPYC, Intel Xeon).", "r²SCAN+rVV10 force constants in the DFT code, along moves proposed by the learned potential PET-MAD-S 1.6, 2 runs (100 atoms): 150 to 312 s each on 16 vCPUs (AMD EPYC, Intel Xeon)."]}